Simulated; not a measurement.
{"formula": "Ba2YInSe5", "space_group": "Cmc2_1", "property": "second-order optical susceptibility", "method": {"name": "r²SCAN perturbation theory to third order, for the electrons at low frequency with the ions held, on the structure from r²SCAN+rVV10", "program": "The DFT code, with our own scripts for the figures over directions", "known_error": "In our tests on 17 crystals with gaps over 1.5 eV in r²SCAN, a main entry was typically 15% from the one measured with infrared light and at worst 3 times it, in NaNO₂, and small entries were far rougher."}, "notes": ["The response has local fields but no excitons, and keeps r²SCAN's own gap, which is about 1.6 eV on its k-mesh, though a mesh can miss the band edges.", "d is half of χ⁽²⁾, in Voigt's notation with x, y and z along a, b and c. Symmetry, and Kleinman's at low frequency, gives the entries that aren't listed, and all change sign in the inverted crystal.", "A powder's d is Kurtz and Perry's root mean square over orientations, which ignores phase matching. The largest d is a size, without its sign.", "The remaining notes are on the crystal's structure and ground state.", "The gap in r²SCAN+rVV10 is typically 20 to 30% too narrow, by our tests."], "structure": {"cell": {"a": 4.27, "b": 18.811, "c": 13.322}, "sites": [["Ba", "4a", 0, 0.1172, 0], ["Ba", "4a", 0, 0.1325, 0.3679], ["Y", "4a", 0, 0.2107, 0.6639], ["In", "4a", 0, 0.4482, 0.2449], ["Se", "4a", 0, 0.05, 0.6314], ["Se", "4a", 0, 0.291, 0.0238], ["Se", "4a", 0, 0.3129, 0.3127], ["Se", "4a", 0, 0.3568, 0.6813], ["Se", "4a", 0, 0.4948, 0.9163]], "relaxed_in": "r²SCAN+rVV10", "starting_structure": "a measured one from the Crystallography Open Database"}, "values": {"powder_d_pm_per_V": 13.3, "largest_d_with_pump_and_harmonic_polarised_alike_pm_per_V": 23.8, "light_polarised_for_that_d": "at θ = 56° from z and φ = 0° from x", "d_pm_per_V": {"d31": -21.0, "d32": 4.18, "d33": 2.53}, "refractive_indices_for_light_polarised": {"along a": 2.52, "along b": 2.429, "along c": 2.459}, "miller_ratio_pm_per_V": 0.101}, "ground_state": {"method": "r²SCAN+rVV10", "program": "dft", "energy_above_hull_meV_per_atom": 0, "magnetic_order": "none"}, "notes_on_the_results": {"notes": ["Miller's ratio is the powder's d over the cube of the mean linear susceptibility. The run bounds its own numerical error at 0.03 pm/V in an entry of d."]}, "run_times": {"this_property": ["r²SCAN DFPT Raman tensors and χ⁽²⁾ with their ground state (18 atoms, 20 k-points, 160-point k-mesh for the density and further k-points of its own for the field's response): 18 min on 16 vCPUs (AMD EPYC)."]}}